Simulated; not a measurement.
{"property": "adsorption energy", "adsorbate": "S", "adsorbate_name": "sulfur atom", "adsorbate_formula": "S", "surface": "Ru(0001), with a quarter layer of O in hcp hollows (2×2)", "series": ["Adsorption of single atoms on Ru(0001), with a quarter layer of O in hcp hollows (2×2), changing the element", "Adsorption of S on the metals, nitrides and oxides that meet in selective deposition, changing the surface", "Adsorption of S on Ru(0001), changing how the surface is ended"], "definition": "The energy of the slab with one adsorbate, less those of the relaxed clean slab and the free adsorbate, so that a negative one means binding. It has no zero-point, thermal or spin–orbit term.", "method": "Plane-wave PAW DFT in our DFT code, with a dipole correction and Gaussian smearing of 0.2 eV, extrapolated to none. r²SCAN+rVV10 relaxed the slabs at a cutoff of 570 eV with a shifted 2×2 mesh, and their energies are single points with a shifted 3×3 mesh. rev-vdW-DF2, vdW-DF2 and RPBE each relaxed the lowest structure and its references again, with no search of its own (so a looser form may be lower in it) and with the slab scaled to its own lattice, at 510 eV (570 for vdW-DF2). VASP 6.6.1 repeated the main single points at 600 eV, from two starts of the spins and with a free moment. Its slabs had real-space projectors, and each of their starts began with a rough run in RPBE. The free adsorbate is in a box, at Γ with 0.01 eV of smearing. Our DFT code's cutoffs are the middle of a smooth edge, and its single points have its search for lower electronic states. The slab's runs have no spin, and that with the adsorbate was tested for a magnetic state.", "slab": "The slab was cut from the bulk crystal, with 4 atomic layers. The lowest 2 are held at the bulk's places. Its cell has 64 Ru and 4 O, and one adsorbate on one side, which is 0.99 per nm².", "search": "The learned potential PET-MAD with D3 and another learned potential proposed poses from 128 starts and 8 further moves. DFT took a few steps in 6 trials, and went on to relax 2. The search didn't look for reactions with the surface or for sites beneath it, which may lie lower. Starts were put in contact, so a barrier may lie between the gas and a structure here.", "known_errors": "This sort of face wasn't checked against measurements. On others r²SCAN+rVV10 mostly bound small adsorbates too strongly, with mean errors of 23% for atoms, radicals and CO on bare metals, 31% for other molecules there and 41% on bare conducting compounds. Against the RPA on its own structures, on Cu, Ru, Mo and TiN, r²SCAN+rVV10 bound molecules more strongly by 0.42 eV on average (44%, in 38 cases), and atoms and radicals by 0.45 eV (12%, in 17). rev-vdW-DF2 did so by 21% and 13%. In 70 random cases, two searches that were at least as thorough as this one differed by over 0.05 eV in five (by up to 1.2 eV, or about 50%), and in a sixth only one of them found a minimum with the molecule whole. So a lower structure is missed in a few per cent or more. In 25 cases, 1.3 to 2 times the area moved the energy by 0.02 eV on average (1%), and 0.19 at most. On ten metallic faces two more held layers moved CO's and O's energies by 0.06 eV on average (2%), and by 0.13 at most.", "adsorption_energy_eV": {"r²SCAN+rVV10": -5.43, "rev-vdW-DF2": -5.35, "vdW-DF2": -4.36, "RPBE": -4.75, "r²SCAN+rVV10 in VASP": -5.41}, "in_r²SCAN+rVV10": {"geometry": {"about": "A bond here is a distance within 0.4 Å of the sum of two covalent radii, or 0.3 Å with H.", "binding": "It is bonded to 3 Ru of the surface, in a hollow with no atom of the next layer beneath it.", "bonds_to_the_surface": {"adsorbate S to surface Ru (which had 1 O among its neighbours)": {"ang": [2.31, 2.31, 2.31], "bond_index_ICOBI": [0.56, 0.56, 0.56]}}, "height_of_its_lowest_S_over_the_outermost_O_ang": 0.66, "largest_move_in_the_slab_but_for_H_ang": {"O": 0.1}, "shortest_distance_to_its_periodic_images_ang": 10.79}, "parts_of_the_energy_eV": {"straining_the_slab": 0.14, "joining_the_two_in_those_shapes": -5.57}, "rVV10's_term_within_the_whole_eV": -0.22, "bader_charges_e": {"net_on_the_adsorbate's_atoms": -0.39, "at_its_closest_bonds_before_and_after": {"surface Ru (which had 1 O among its neighbours)": [0.24, 0.35]}}, "work_function_clean_and_covered_eV": [5.29, 5.31], "d_band_centre_of_the_clean_site_from_the_fermi_level_eV": {"Ru": -1.81}, "moments_muB": {"free_adsorbate": 2.0, "clean_slab": 0.0, "slab_with_the_adsorbate": 0.0, "of_which_on_the_adsorbate_by_hirshfeld": 0.0}, "vibrations": {"about": "Harmonic and unscaled. The slab is fixed but for atoms bonded to the adsorbate (unless 6.5 or more times as heavy as their partner), so some modes are partly the slab's. The zero-point change is with all of it fixed. The adsorbed list has only modes with over 12% of their kinetic energy on the adsorbate. Modes against the surface are rough, and those under 100 cm⁻¹ aren't listed.", "adsorbed_per_cm": [403], "change_of_zero_point_energy_on_adsorption_eV": 0.05}, "other_relaxed_structures": [{"binding": "It is bonded to 3 Ru of the surface, in a hollow with an atom of the next layer beneath it.", "closest_bonds": ["adsorbate S to surface Ru (which had 1 O among its neighbours), 2.30 Å", "adsorbate S to surface Ru (which had 1 O among its neighbours), 2.31 Å"], "energy_from_the_same_zero_eV": -5.3}], "structure": {"about": "In Å, from the slab's nearest atom, with z along the outward normal.", "cell_ang": [[10.788, 0.0, 0.0], [-5.394, 9.343, 0.0], [0.0, 0.0, 24.0]], "adsorbate": ["S 0.00 1.50 1.75"], "nearest_atoms_of_the_slab": ["Ru 0.00 0.00 0.00", "Ru 1.30 2.25 0.00", "Ru -1.30 2.25 0.00", "O -2.78 3.10 1.10", "O 0.01 -1.71 1.10", "O 2.79 3.10 1.10", "Ru 2.71 -0.07 -0.14", "Ru -2.72 -0.07 -0.13", "Ru 0.00 4.64 -0.13", "Ru 0.01 3.03 -2.13"]}}, "as_the_other_functionals_relaxed_it": {"rev-vdW-DF2": {"lattice_longer_by_percent": 0.5, "bond_from_its_S_to_Ru_ang": 2.32}, "vdW-DF2": {"lattice_longer_by_percent": 3.6, "bond_from_its_S_to_Ru_ang": 2.38}, "RPBE": {"lattice_longer_by_percent": 1.4, "bond_from_its_S_to_Ru_ang": 2.33}}, "orbital_levels_from_the_vacuum_eV": {"about": "An empty level within 1.2 eV of the vacuum is left out.", "r²SCAN+rVV10": {"free_adsorbate": {"highest_filled": -6.37, "lowest_empty": -5.07}}}, "runs_below": "They are those on the slab with its adsorbate, and any that ran out of memory. The references' had like inputs, and are left out with their warnings. The first steps were stopped after six on purpose, which our DFT code can call a failure.", "run_times": ["relaxations with a learned potential, and not DFT (69 atoms): 7 s on one shared H100.", "search for poses with the learned potential PET-MAD-S 1.6.0 and D3 (69 atoms): 376 s on 16 vCPUs (AMD EPYC).", "r²SCAN+rVV10 first steps from several poses in our DFT code, 2 runs (69 atoms): 245 to 1,761 s each on 8 vCPUs (AMD EPYC, Intel Xeon).", "r²SCAN+rVV10 forces at displaced structures, for vibrations, in our DFT code (69 atoms): 1,875 s on 8 vCPUs (AMD EPYC).", "r²SCAN+rVV10 single point in our DFT code (69 atoms): 2,954 s on 16 vCPUs (Intel Xeon).", "r²SCAN+rVV10 single point in our DFT code (69 atoms): 298 s on 8 vCPUs (AMD EPYC).", "rev-vdW-DF2 relaxation in our DFT code (69 atoms): 121 s on 8 vCPUs (Intel Xeon).", "rev-vdW-DF2 single point in our DFT code (69 atoms): 210 s on 8 vCPUs (Intel Xeon).", "vdW-DF2 relaxation in our DFT code (69 atoms): 176 s on 8 vCPUs (Intel Xeon).", "vdW-DF2 single point in our DFT code (69 atoms): 265 s on 8 vCPUs (Intel Xeon).", "RPBE relaxation in our DFT code (69 atoms): 85 s on 8 vCPUs (AMD EPYC).", "RPBE single point in our DFT code (69 atoms): 56 s on 8 vCPUs (AMD EPYC)."]}